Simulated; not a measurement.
{"formula": "K3Y2HfS6", "space_group": "C2/m", "property": "plasma frequency and Fermi velocity", "method": {"name": "r²SCAN", "program": "The DFT code and BoltzTraP2 26.3.1", "known_error": "In our tests on 28 metals, its plasma frequencies missed the measured ones by 13% in the median and were mostly too high, most of all in the magnets Fe and FeSn, at 1.7 and 2.6 times the measured."}, "notes": ["BoltzTraP2 interpolated the bands from 198 irreducible k-points. The sums over the Fermi surface are at 300 K, without spin–orbit coupling. The plasma frequency is Drude's, unscreened. All electrons are taken to have one mean free path λ, which isn't calculated. Correlations that make electrons heavier are left out."], "values": {"plasma_frequency_eV": 2.07, "rms_fermi_velocity_1e5_m_per_s": 3.34, "resistivity_times_mean_free_path_1e-16_ohm_m2": 41.5, "lowest_plasma_frequency_eV": 1.25, "highest_plasma_frequency_eV": 2.37, "resistivity_times_mean_free_path_along_best_axis_1e-16_ohm_m2": 32.1, "resistivity_times_mean_free_path_along_worst_axis_1e-16_ohm_m2": 95.2}, "structure": {"cell": {"a": 6.803, "b": 11.782, "c": 7.671, "beta": 107.23}, "sites": [["K", "2a", 0, 0, 0], ["K", "4g", 0, 0.3297, 0], ["Y", "4h", 0, 0.1663, 0.5], ["Hf", "2d", 0, 0.5, 0.5], ["S", "4i", 0.2513, 0, 0.7023], ["S", "8j", 0.2255, 0.3417, 0.7015]], "relaxed_in": "r²SCAN", "starting_structure": "a calculated one from the Alexandria database"}, "ground_state": {"method": "r²SCAN", "program": "dft", "energy_above_hull_meV_per_atom": 34, "magnetic_order": "none"}, "notes_on_the_results": {"notes": ["The plasma frequency is 2.37 eV along b, 2.37 along a and 1.25 normal to the ab plane, with a root mean square of 2.07. On their own k-mesh, these sums have 0.36 states per eV and atom at the Fermi level.", "The resistivity times λ is 32.1 × 10⁻¹⁶ Ω m² at 2° from a, 32.7 along b and 95.2 at 2° from the normal to the ab plane, with a harmonic mean of 41.5.", "The remaining notes are on the crystal's structure and ground state.", "The ground state's Fermi level lies about 0.4 eV above a gap of about 2.4 eV, with 1 electron between them for every 12 atoms."]}, "run_times": {"this_property": ["r²SCAN single point with band energies, 3 runs (12 atoms, 180 k-points): from 12 s (bands at 77 k-points) to 26 s (bands at 320 k-points) on 16 vCPUs (Intel Xeon), summing to 52 s.", "BoltzTraP2, band interpolation and Boltzmann transport, 2 runs (12 atoms, 3 bands): 2 s (77 irreducible k-points) and 3 s (198 irreducible k-points) on 4 vCPUs (AMD EPYC).", "Together these used 14 vCPU-minutes."]}}